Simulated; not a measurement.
{"formula": "Sc2IrPt3Sn4", "space_group": "P-4m2", "property": "relaxed structure and formation energy", "method": {"name": "r²SCAN", "program": "our DFT code", "known_error": "On alloys and other crystals with few anions or none in our tests, it missed measured formation enthalpies by 0.05 eV per atom and volumes by 1.5% on average. Its competing phases and elements may have used any of our builds. Put on one zero, their energies agreed within 0.13 meV per atom in nine of ten, but about one magnetic run in fifty ended in another state."}, "notes": ["The values with spin–orbit coupling rest on a further run, with no atom moved. All the others leave it out. In our tests on six compounds, our DFT code and VASP differed by 0.01 eV per atom on average in the coupling's effect on the formation energy.", "The hull is built from a list of measured and predicted phases of these elements, in the same method. Most of those were relaxed by a learned potential and then loosely by DFT, which in a few left the potential's cell as it was.", "In our tests the cohesive energies of 22 transition metals missed by 0.4 eV per atom on average, and a compound carries its elements' errors in proportion.", "The states at the Fermi level are averaged over about 0.1 eV.", "A label such as Pt1 counts that element's sites, in the structure's order.", "The formation energy is relative to hcp Sc (ferromagnetic in r²SCAN, unlike the real metal; the moments lower that metal by about 40 meV per Sc atom), fcc Ir, fcc Pt and grey Sn.", "Our list of phases has no other structure of this formula, so none was compared.", "r²SCAN puts grey tin, the reference for Sn, about 0.1 eV per atom too far below white tin, the metal (against the real difference in Mehl et al., arXiv:2010.07168). So a metal's formation energy can be about 0.1 eV too high for each Sn atom, as our fit to measured intermetallics also finds, with a wide scatter. That changes its energy above the hull only where elemental Sn is a competing phase."], "caution": "Some of these results are doubtful; see the notes after them.", "values": {"formation_energy_eV_per_atom": -0.572, "energy_above_hull_meV_per_atom": 278, "cohesive_energy_eV_per_atom": 5.1, "band_gap_eV": 0.0, "states_at_fermi_level_per_eV_per_atom": 0.56, "unenhanced_sommerfeld_coefficient_mJ_per_K2_per_mol_of_atoms": 1.32, "density_g_per_cm3": 10.81, "volume_Å3_per_atom": 20.61, "magnetic_order": "none", "formation_energy_with_spin_orbit_eV_per_atom": -0.552, "band_gap_with_spin_orbit_eV": 0.0, "states_at_fermi_level_with_spin_orbit_per_eV_per_atom": 0.56, "dimensions_of_bonding": 3, "is_polar": false, "nearest_neighbours_Å": {"Pt–Sn": 2.53, "Ir–Sn": 2.65, "Sc–Sn": 3.11}, "neighbours": {"Sc": "4 Sn at 3.11 Å, 6 Pt (2 at 3.25 and 4 at 3.42 Å) and 2 Ir at 3.25 Å", "Pt1": "4 Sn at 2.65 Å, 4 Ir at 2.99 Å and 4 Sc at 3.25 Å [distorted cuboctahedron]", "Pt2": "5 Sn (1 at 2.53 and 4 at 2.68 Å) and 4 Sc at 3.42 Å", "Ir": "4 Sn at 2.65 Å, 4 Pt at 2.99 Å and 4 Sc at 3.25 Å [distorted cuboctahedron]", "Sn1 and Sn2": "4 Pt at 2.68 Å and 4 Sn at 2.99 Å", "Sn3": "3 Pt (1 at 2.53 and 2 at 2.65 Å), 2 Ir at 2.65 Å and 4 Sc at 3.11 Å"}, "lowest_mixture_of_other_formulas": [{"formula": "ScPtSn", "space_group": "F-43m", "share_of_atoms": 0.45, "formation_energy_eV_per_atom": -1.107, "structure_is_from": "OQMD"}, {"formula": "PtSn", "space_group": "P6_3/mmc", "share_of_atoms": 0.3, "formation_energy_eV_per_atom": -0.607, "structure_is_from": "the Materials Project"}, {"formula": "Sc2Ir3Sn2", "space_group": "R3m", "share_of_atoms": 0.175, "formation_energy_eV_per_atom": -0.841, "structure_is_by_analogy": true}, {"formula": "IrSn2", "space_group": "Fm-3m", "share_of_atoms": 0.075, "formation_energy_eV_per_atom": -0.298, "structure_is_from": "the Materials Project"}], "energy_above_that_mixture_meV_per_atom": 278}, "structure": {"cell": {"a": 4.224, "c": 11.552}, "sites": [["Sc", "2g", 0, 0.5, 0.2136], ["Pt", "1a", 0, 0, 0], ["Pt", "2g", 0, 0.5, 0.6422], ["Ir", "1b", 0.5, 0.5, 0], ["Sn", "1c", 0.5, 0.5, 0.5], ["Sn", "1d", 0, 0, 0.5], ["Sn", "2g", 0, 0.5, 0.8613]], "relaxed_in": "r²SCAN", "before_relaxation": {"source": "a guess, made by putting other elements into a known structure and scaling its cell", "space_group": "P-4m2", "cell": {"a": 4.306, "c": 10.794}, "sites": [["Sc", "2g", 0, 0.5, 0.2595], ["Pt", "1a", 0, 0, 0], ["Pt", "2g", 0, 0.5, 0.6272], ["Ir", "1b", 0.5, 0.5, 0], ["Sn", "1c", 0.5, 0.5, 0.5], ["Sn", "1d", 0, 0, 0.5], ["Sn", "2g", 0, 0.5, 0.8569]]}}, "notes_on_the_results": {"notes": ["DFT reaches this structure both by itself and after a learned potential has taken the relaxation's first steps. No distortion of lower symmetry was looked for, except any that an order of spins or orbitals brings, so the crystal may be unstable against one.", "The crystal's relaxation moved far from the starting structure.", "The ScPtSn in the mixture lies 28 meV per atom below a measured form, which is in space group P-62c (COD 7222598).", "No lower state came from starting with parallel or opposed spins."]}, "run_times": {"relaxation_and_ground_state": ["The learned potential PET-MAD, first guess at the structure, which DFT may not use (10 atoms): 15 s on 4 vCPUs (AMD EPYC).", "Our DFT code, r²SCAN single point, 10 runs: from 13 s (10 atoms, 144 k-points, light settings) to 61 s (20 atoms, 72 k-points, spin-polarised, light settings) on 4 vCPUs (AMD EPYC), summing to 5.2 min.", "Our DFT code, r²SCAN single point, 2 runs (20 atoms, 72 k-points, spin-polarised, light settings): 19 to 30 s each on 16 vCPUs (AMD EPYC).", "Our DFT code, r²SCAN relaxation, 3 runs (10 atoms): from 11 s (196 k-points, 8 steps) to 35 s (432 k-points, 5 steps) on 16 vCPUs (AMD EPYC), summing to 58 s.", "Our DFT code, r²SCAN relaxation, 2 runs (10 atoms, 100 k-points): 16 s (2 steps) and 30 s (6 steps) on 4 vCPUs (AMD EPYC).", "Our DFT code, r²SCAN single point with band energies (10 atoms, 256 k-points, bands at 121 k-points): 15 s on 16 vCPUs (AMD EPYC).", "Our DFT code, r²SCAN single point with density of states (10 atoms, 147 k-points, 1,176-point k-mesh for the density of states): 17 s on 16 vCPUs (AMD EPYC).", "Our DFT code, r²SCAN+SOC single point with density of states (10 atoms, 147 k-points, 1,176-point k-mesh for the density of states): 45 s on 16 vCPUs (AMD EPYC).", "Together these used 74 vCPU-minutes."]}}